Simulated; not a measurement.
{"formula": "Ti6O11", "space_group": "P-1", "property": "effective masses", "method": {"name": "r²SCAN+U without spin–orbit coupling or phonons, as the bare bands' conductivity masses, averaged over each edge's carriers at 300 K", "program": "The DFT code and BoltzTraP2 26.3.1"}, "notes": ["A carrier's mass is the harmonic mean over directions.", "The distance to the next band is the least at one k-point, among the states within 0.1 eV of the edge.", "A density-of-states mass is that of one band with both spins which would hold as many carriers.", "The moments are held in their order, which a real crystal may have lost at 300 K. Another order, even of nearly the same energy, can halve or double a heavy mass.", "Values are capped at 50 mₑ. A heavier mass is only rough, and the interpolation's noise can make it far too light.", "These masses can depend strongly on the U, and with the same U two codes differed by a quarter in one of our tests. Real carriers in such a crystal may hop as small polarons, which are left out.", "Coordinates of k are in the reciprocal axes of the conventional cell.", "The remaining notes are on the crystal's structure and ground state.", "r²SCAN+U can choose the wrong magnetic order, or give one to a crystal that really has none.", "A U can give moments to a compound with one d electron that really has none, as it does the metal SrVO₃, and VO₂, whose ions really pair.", "With a U, an order of the d orbitals can distort a crystal far more than it really does."], "caution": "Some of these results are doubtful; see the notes after them.", "values": {"electron_mass_mₑ": 3.0, "electron_masses_by_direction_mₑ": {"along [1−10]": 1.1, "at 21° from a": 10, "normal to the ab plane": "over 50"}, "electron_density_of_states_mass_mₑ": 2.3, "effective_density_of_conduction_states_at_300_K_per_cm3": 9e+19, "conduction_bottom_at": "Γ", "distance_to_the_next_conduction_band_of_its_spin_eV": 0.0, "distance_to_the_conduction_bottom_of_the_other_spin_eV": 0.07, "hole_mass_mₑ": 7.3, "hole_masses_by_direction_mₑ": {"at 3° from [1−10]": 2.9, "at 21° from [110]": 19, "at 10° from the normal to the ab plane": "over 50"}, "hole_density_of_states_mass_mₑ": 3.4, "effective_density_of_valence_states_at_300_K_per_cm3": 1.6e+20, "valence_top_at": "zone-boundary point k = (0, 0.5, 0.5)", "distance_to_the_next_valence_band_of_its_spin_eV": 0.04, "distance_to_the_valence_top_of_the_other_spin_eV": 0.2}, "structure": {"cell": {"a": 5.307, "b": 7.526, "c": 21.008, "alpha": 87.87, "beta": 86.97, "gamma": 69.54}, "sites": [["Ti", "2i", 0.0467, 0.0171, 0.354], ["Ti", "2i", 0.0937, 0.0319, 0.0588], ["Ti", "2i", 0.1429, 0.3801, 0.2965], ["Ti", "2i", 0.1481, 0.0483, 0.2058], ["Ti", "2i", 0.1723, 0.3908, 0.115], ["Ti", "2i", 0.2098, 0.071, 0.5247], ["Ti", "2i", 0.2904, 0.4309, 0.4734], ["Ti", "2i", 0.3278, 0.1098, 0.8857], ["Ti", "2i", 0.3527, 0.4494, 0.7934], ["Ti", "2i", 0.3617, 0.1211, 0.7012], ["Ti", "2i", 0.4062, 0.4693, 0.9413], ["Ti", "2i", 0.4493, 0.4846, 0.6452], ["O", "2i", 0.0172, 0.338, 0.5187], ["O", "2i", 0.021, 0.3407, 0.2051], ["O", "2i", 0.0657, 0.0222, 0.8547], ["O", "2i", 0.072, 0.0254, 0.4446], ["O", "2i", 0.0844, 0.0294, 0.7288], ["O", "2i", 0.0909, 0.6972, 0.9322], ["O", "2i", 0.1342, 0.7132, 0.6531], ["O", "2i", 0.1529, 0.3837, 0.8792], ["O", "2i", 0.1843, 0.0602, 0.9669], ["O", "2i", 0.1944, 0.3903, 0.7066], ["O", "2i", 0.2356, 0.0784, 0.6185], ["O", "2i", 0.2704, 0.4235, 0.3826], ["O", "2i", 0.3142, 0.0962, 0.2928], ["O", "2i", 0.3169, 0.4382, 0.033], ["O", "2i", 0.3477, 0.1152, 0.121], ["O", "2i", 0.3649, 0.7894, 0.3487], ["O", "2i", 0.4091, 0.8031, 0.0682], ["O", "2i", 0.4233, 0.4755, 0.2712], ["O", "2i", 0.4227, 0.4759, 0.5551], ["O", "2i", 0.4335, 0.4777, 0.1453], ["O", "2i", 0.4729, 0.1577, 0.7933], ["O", "2i", 0.4848, 0.1605, 0.4811]], "relaxed_in": "r²SCAN+U (U = 1.4 eV on Ti)", "starting_structure": "a calculated one from the Open Quantum Materials Database"}, "ground_state": {"method": "r²SCAN+U", "program": "dft", "energy_above_hull_meV_per_atom": 15, "magnetic_order": "ferrimagnetic", "kind_of_order_is_decided_in_this_method": false}, "notes_on_the_results": {"notes": ["Electrons, whose edge lies at Γ: 1.09 mₑ along [1−10], 10.5 at 21° from a and 190 normal to the ab plane, with a harmonic mean of 2.96. Their density-of-states mass, that of one band with both spins which would hold as many carriers as all their valleys do, is 2.35 mₑ. At the edge's own wavevector, the next band of its spin lies 0.08 eV higher. Among the states within 0.1 eV of the edge, that vertical distance falls to zero. The other spin's edge lies about 0.07 eV higher.", "Holes, whose edge lies at the zone-boundary point k = (0, 0.5, 0.5): 2.89 mₑ at 3° from [1−10], 19.2 at 21° from [110] and 95 at 10° from the normal to the ab plane, with a harmonic mean of 7.35. Their density-of-states mass, that of one band with both spins which would hold as many carriers as all their valleys do, is 3.38 mₑ. At the edge's own wavevector, the next band of its spin lies 0.05 eV lower. Among the states within 0.1 eV of the edge, that vertical distance falls to about 0.04 eV. The other spin's edge lies about 0.20 eV lower.", "The gap of these bands, 0.26 eV, is well under HSE06's, 0.77, but HSE06 can overstate the gaps of such compounds, so either may be the nearer.", "The real crystal may be a metal, without these band edges.", "The remaining notes are on the crystal's structure and ground state.", "The crystal's relaxation began in space group C2/m with 34 atoms in the primitive cell, and didn't keep that symmetry.", "Another structure of this formula, a measured one (COD 1008195) in space group P-1 too but with its atoms arranged differently, lies 11 meV per atom below the crystal.", "Against the structure on which the magnetic orders were first compared, the lowest one's relaxation shifts atoms by up to 0.05 Å."], "on_the_method": {"known_error": "We have no test on magnets or on bands as narrow as its holes', whose masses depend strongly on the functional and the U, and whose real carriers often hop as small polarons."}}, "run_times": {"this_property": ["r²SCAN+U single point with band energies, 5 runs (68 atoms, 160 k-points, spin-polarised): from 4.0 min (bands at 36 k-points) to 13 min (bands at 320 k-points) on 16 vCPUs (AMD EPYC), summing to 47 min.", "BoltzTraP2, band interpolation and Boltzmann transport (68 atoms, 24 bands, 533 irreducible k-points): 8 s on 4 vCPUs (AMD EPYC).", "Together these used 13 vCPU-hours."]}}